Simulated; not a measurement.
{"formula": "Ca2PtP", "space_group": "Amm2", "property": "plasma frequency and Fermi velocity", "method": {"name": "r²SCAN", "program": "The DFT code and BoltzTraP2 26.3.1", "known_error": "In our tests on 28 metals, its plasma frequencies missed the measured ones by 13% in the median and were mostly too high, most of all in the magnets Fe and FeSn, at 1.7 and 2.6 times the measured."}, "notes": ["BoltzTraP2 interpolated the bands from 348 irreducible k-points. The sums over the Fermi surface are at 300 K, without spin–orbit coupling. The plasma frequency is Drude's, unscreened. All electrons are taken to have one mean free path λ, which isn't calculated. Correlations that make electrons heavier are left out."], "values": {"plasma_frequency_eV": 2.77, "rms_fermi_velocity_1e5_m_per_s": 3.4, "resistivity_times_mean_free_path_1e-16_ohm_m2": 24.2, "lowest_plasma_frequency_eV": 2.25, "highest_plasma_frequency_eV": 3.34, "resistivity_times_mean_free_path_along_best_axis_1e-16_ohm_m2": 20.7, "resistivity_times_mean_free_path_along_worst_axis_1e-16_ohm_m2": 34.9}, "structure": {"cell": {"a": 4.321, "b": 4.322, "c": 9.824}, "sites": [["Ca", "2a", 0, 0, 0], ["Ca", "2b", 0.5, 0, 0.2896], ["Pt", "2a", 0, 0, 0.6983], ["P", "2b", 0.5, 0, 0.593]], "relaxed_in": "r²SCAN", "starting_structure": "a calculated one from the Alexandria database"}, "ground_state": {"method": "r²SCAN", "program": "dft", "energy_above_hull_meV_per_atom": 114, "magnetic_order": "none"}, "notes_on_the_results": {"notes": ["The plasma frequency is 3.34 eV along a, 2.60 along b and 2.25 along c, with a root mean square of 2.77. On their own k-mesh, these sums have 0.58 states per eV and atom at the Fermi level.", "The resistivity times λ is 20.7 × 10⁻¹⁶ Ω m² along a, 21.3 along b and 34.9 along c, with a harmonic mean of 24.2."]}, "run_times": {"this_property": ["r²SCAN single point with band energies, 3 runs (4 atoms, 504 k-points): from 23 s (bands at 348 k-points) to 31 s (bands at 320 k-points) on 4 vCPUs (Intel Xeon), summing to 78 s.", "BoltzTraP2, band interpolation and Boltzmann transport, 2 runs (4 atoms, 3 bands): 4 s (150 irreducible k-points) and 4 s (348 irreducible k-points) on 4 vCPUs (AMD EPYC).", "Together these used 5.7 vCPU-minutes."]}}